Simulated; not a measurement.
{"formula": "BaPt2S3", "space_group": "P4_12_12", "property": "point defect", "of": {"defect": "K on Ba's site"}, "method": {"name": "HSE06 supercell at one k-point, with the atoms held where r²SCAN left them after a search in PBEsol, and corrected for its size", "program": "VASP 6.6.1, with our DFT code for the band gap and the permittivities, and pydefect 0.10.1 for the correction"}, "notes": ["Charges from +1 to −1 were calculated, in a supercell of 48 atoms whose images lie 9.6 Å apart. There, at one mean-value k-point, away from Γ, VASP relaxed eight defect structures with PBEsol, and then, with r²SCAN, the best at each charge that the defect held. A relaxation stops, often at its first step in the second functional, once it is predicted to gain under 4 meV more in the first or 8 meV in the second, and that gain is counted. One that runs out of steps may have up to 50 meV left. The size correction (after Kumagai and Oba) uses a static permittivity of 13.5 to 17.0 by axis.", "Only the nearest neighbours are listed, so longer bonds may be left out.", "The remaining notes are on the crystal's structure and ground state.", "The gap in r²SCAN is typically 20 to 30% too narrow, by our tests."], "caution": "Some of these results are doubtful; see the notes after them.", "structure": {"cell": {"a": 6.815, "c": 12.387}, "sites": [["Ba", "4a", 0.1768, 0.1768, 0], ["Pt", "8b", 0.0062, 0.25, 0.3749], ["S", "4a", 0.7444, 0.7444, 0], ["S", "8b", 0.165, 0.256, 0.7461]], "relaxed_in": "r²SCAN", "starting_structure": "a measured one from the Crystallography Open Database"}, "values": {"host_band_gap_eV": 2.07, "stable_charges": [0, -1], "transition_levels": [{"charges": "0/-1", "above_valence_band_eV": null, "below_conduction_band_eV": null}]}, "ground_state": {"method": "r²SCAN", "program": "our DFT code", "energy_above_hull_meV_per_atom": 0, "magnetic_order": "none"}, "notes_on_the_results": {"notes": ["VASP then ran HSE06 on two of the defect's structures and on the perfect cell, with the atoms held. Those are the states that were stable in r²SCAN or might become so, and the hybrid hasn't tested any other charge. The valence-band top is the perfect cell's highest level, moved by r²SCAN's step from its k-point to the true top, and the gap of 2.1 eV is HSE06's by our DFT code. These values leave out spin–orbit coupling, which narrows the ground state's gap by 0.02 eV.", "A carrier that is widely spread in r²SCAN isn't shown to be localised in the hybrid. In so small a cell its exchange with itself and the size correction then make its level too deep, so that isn't settled. In our tests such acceptors came out 0.15 to 0.35 eV deeper than measured.", "As the Fermi level rises through the gap, the defect's charge goes from 0 to −1. (0/−1) isn't settled, and came out 0.18 eV above the valence-band top and 1.90 eV below the conduction-band bottom. No positive state was found to be stable in the gap.", "Counting from the valence-band top, the study from r²SCAN's energies, in the same gap, has (0/−1) shallow, about 0.06 eV from the valence-band top by a hydrogen-like model.", "At a charge of −1, it has 6 S at 3.19 to 3.66 Å and 3 Pt at 3.57 to 3.89 Å, where Ba had 6 S at 3.19 to 3.52 Å and 3 Pt at 3.52 to 3.94 Å. At a charge of 0, with one unpaired electron and 80% of the atoms' spin on four S and four Pt, it has 6 S at 3.19 to 3.66 Å and 2 Pt at 3.58 Å, where Ba had 6 S at 3.19 to 3.52 Å and 2 Pt at 3.52 Å.", "Another form of this crystal is 4 meV per atom lower, so this one may be unstable to a distortion that this supercell can't hold."], "on_the_method": {"known_error": "Only two deep acceptors' levels were checked, which were 0.06 and 0.13 eV deeper than measured."}}, "run_times": {"this_property": ["Our DFT code, r²SCAN single point (24 atoms, 16 k-points): 16 s on 4 vCPUs (AMD EPYC).", "Our DFT code, HSE06 single point with band energies (24 atoms, 32 k-points, bands at 3 k-points): 3.0 min on 32 vCPUs (AMD EPYC).", "Our DFT code, r²SCAN single point with band energies (24 atoms, 75 k-points, bands at 4 k-points): 16 s on 16 vCPUs (AMD EPYC).", "Our DFT code, r²SCAN DFPT Γ-point phonons, permittivity and Born charges with their ground state (24 atoms, 36 k-points, further k-points of its own for the field's response): 3.7 min on 16 vCPUs (AMD EPYC).", "pydefect, finite-size charge corrections, 8 runs: 2 to 3 s each on 4 vCPUs (AMD EPYC), summing to 23 s.", "Its runs, timed or not, include those on the perfect crystal, and the semilocal search for the defect's structures."]}}